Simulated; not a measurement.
{"formula": "ScIr2", "space_group": "Fd-3m", "property": "relaxed structure and ground state", "method": {"name": "PBE0", "program": "dft", "in_general": "The crystal is relaxed with density functional theory in a plane-wave PAW code, using PBE0, a hybrid functional with a quarter of exact exchange, with spin. DFT starts from a learned potential's guess (PET-MAD or PET-OMat) where that lies near the starting structure, and from the starting structure too where the guess goes far. A few collinear magnetic orders are tried wherever a moment survives, and the relaxation keeps the starting symmetry unless such an order lowers it. All this is at 0 K, for perfectly ordered crystals, without zero-point energy, spin–orbit coupling, a Hubbard U or long-range dispersion forces. Here r²SCAN relaxes each crystal first and searches its magnetic orders. PBE0 then relaxes it again on a coarser k-mesh, and its energy is corrected to the usual mesh by the change that r²SCAN shows between the two. In HSE06, where we tested it, that leaves an error of about 2 meV per atom in an insulator, and up to 20 in a metal. Where both functionals give a crystal no moments and a gap of over 0.15 eV, and r²SCAN shows that the coarser mesh displaces its structure, that is corrected in the same way."}, "notes": ["PBE0 began from r²SCAN's result, and ran on a coarser k-mesh. Its energy is corrected to the usual mesh by the change that r²SCAN shows between the two, which in a metal leaves it uncertain by 5 to 20 meV per atom."], "values": {"volume_Å3_per_atom": 16.48, "density_g_per_cm3": 14.42, "formation_energy_eV_per_atom": -0.818, "band_gap_eV": 0.0, "magnetic_order": "none"}, "structure": {"origin_choice": 2, "cell": {"a": 7.341}, "sites": [["Sc", "8a", 0.125, 0.125, 0.125], ["Ir", "16d", 0.5, 0.5, 0.5]], "relaxed_in": "PBE0", "starting_structure": "a measured one from the Crystallography Open Database", "before_relaxation": {"space_group": "Fd-3m", "origin_choice": 2, "cell": {"a": 7.348}, "sites": [["Sc", "8a", 0.125, 0.125, 0.125], ["Ir", "16d", 0.5, 0.5, 0.5]]}}, "measured": ["Measured at an unlisted temperature: a = 7.348 Å (Compton and Matthias, Acta Crystallographica 12, 651, 1959; COD 2310175). The relaxed volume is 0.3% smaller."], "notes_on_the_results": {"notes": ["Relaxed ScIr₂: space group Fd-3m, 6 atoms in the primitive cell, 16.48 Å³ per atom, 14.42 g/cm³", "Neighbours: Sc has 12 Ir at 3.04 Å and 4 Sc at 3.18 Å. Ir has 6 Ir at 2.60 Å and 6 Sc at 3.04 Å [icosahedron].", "Formation energy: −0.818 eV per atom, from hcp Sc (space group P6_3/mmc, ferromagnetic in the lowest state that our search found in PBE0, unlike the real metal) and fcc Ir (space group Fm-3m).", "Magnetism: no moments. No lower state with moments came from a search in r²SCAN, or from a start with high spins in PBE0.", "r²SCAN had relaxed the crystal to 16.60 Å³ per atom.", "Band gap (PBE0): none, so it is a metal."]}, "run_times": {"this_calculation": ["r²SCAN single point, 7 runs (6 atoms): from 3 s (7×7×7 k-mesh, light settings) to 6 s (1,024 k-points) on 4 vCPUs, summing to 30 s.", "r²SCAN relaxation (6 atoms, 7×7×7 k-mesh, 4 steps): 5 s on 4 vCPUs (AMD EPYC).", "PBE0 single point, 3 runs (6 atoms, 5×5×5 k-mesh): from 31 s to 53 s (both of those: spin-polarised) on 16 vCPUs, summing to 2.1 min.", "PBE0 relaxation (6 atoms, 5×5×5 k-mesh, 4 steps): 54 s on 16 vCPUs (Intel Xeon).", "Together these used 51 vCPU-minutes."]}}